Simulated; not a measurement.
{"film": "amorphous In–Ga–Sn oxide (In:Ga:Sn = 4:1:1)", "defect": "one added H", "series": "Added H atoms in amorphous In–Ga–Sn oxide (In:Ga:Sn = 4:1:1), from site to site", "method": "Plane-wave PAW DFT in our DFT code, at the one k-point (¼, ¼, ¼) and at the film's own fixed lattice. r²SCAN found the structures, with the middle of a smooth cutoff at 330 eV in the searches and then at 540 eV. HSE06, DD-PBE0 and HISS are single points at those structures, at 510 eV. DD-PBE0 has 1/ε∞ = 0.254 of exact exchange, by the film's calculated ε∞, and HISS is a double range-separated hybrid. An even number of electrons was relaxed without spin, and then tested for a lower magnetic state in r²SCAN, but in the hybrids only at saddles with a narrow gap. \"HSE06, relaxed\" is no single point, but has each structure converged again in HSE06. At each charge DFT relaxed starting structures about the site, and for a full shell that stayed there a learned potential proposed more. The lowest form at the site was taken, which needn't be the lowest in the cell. Where hops were searched, it then settled, step by step, into any lower minimum that it reaches with its electrons kept, either over less than 0.2 eV or, if that minimum is no hop away, by a way no higher than its lowest hop. Values are for the settled form unless they say otherwise. H was searched throughout one sphere, of radius 3.5 Å about an O, so its forms lie at different places. At +1 it's a hydroxyl. At −1 it was searched as H⁻ on metal, and separately as a hydroxyl beside two electrons that metals trap within 4.2 Å of the H, and a level takes the lower of those in each method unless it says otherwise. That second search mostly began by drawing two metals together as the O between them made way, or by making room for a lone pair on any Sn, Sb or Ge. It had no learned potential, hops or settling, so how fast its form arises is unknown, and charge 0 wasn't started from it. A formation energy has the Fermi level at the conduction edge, counts O from ½O₂ and H from ½H₂ at rest, and has Kumagai and Oba's correction for a charge's images. A level (q/q′) is the Fermi level at which those charges tie. Levels are counted from the same method's conduction edge in the perfect cell, with its atoms at rest, so a negative one is in the gap and a positive one in the band. That edge is at Γ, from a 2×2×2 mesh. Electrons that spread over more than a quarter of the atoms are the band's, and give no value. Atoms' shares and charges, lengths and harmonic wavenumbers are r²SCAN's. A free energy adds the ideal gas and three modes for each atom that comes or goes, and no other change in the film's vibrations or edges. To see whether the glass itself had relaxed, each full shell's form was undone, with any missing O put back in the best of up to 25 holes. A form one hop away wasn't, and may include such a gain. It's the end of one of the lowest few hops, and others may end lower. A metal counts as bonded to O and to H within 2.65 and 2.45 Å for In, 2.35 and 2.2 Å for Ga and 2.6 and 2.35 Å for Sn. A bond to O is broken or made if it passes that by 0.15 Å on both sides. Coordinates are in Å from the O, the vacant site, the H or the middle of two H.", "film's_making": "The film is modelled by 6 cubic and periodic cells of 155 atoms, with no surface and no hydrogen of their own. They're fully oxidised (In at +3, Ga at +3, Sn at +4), so no cation dopes them, and they have no carriers. A learned potential cooled each from a melt, at 30 K/ps from 1,900 to 700 K, at no pressure. Its cations began mixed at random, and cells so small can't show whether they would separate. r²SCAN relaxed the cells to zero pressure, though a cube keeps a shear stress, mostly of 1 to 2 GPa, and aged them: it put a vacancy (neutral, and +2) or a proton at each O, or a hydride beside each metal atom, relaxed, undid that and relaxed again, and kept forms that were over 0.04 eV lower with no O–O or metal–metal bond. A wider search can still find lower ones. A sputtered or ALD film isn't made so, and its structure may differ.", "known_errors": "A random sample of defects was repeated, across some tens of amorphous oxides of In or Sn with various other cations. At the same structures, 34 r²SCAN levels differed in VASP by 0.03 eV, and 70 formation energies by 0.05 (root mean squares; 2 and 4% of the gap). From each method's conduction edge, 136 levels lay on average 0.53 eV higher in r²SCAN than in the RPA with G₀W₀'s edge, and 0.38 higher in HSE06 (20 and 14% of G₀W₀'s gap). DD-PBE0's and HISS's differed from the RPA's by 2 and 4% of it (root mean squares), though their gaps are 19 and 23% wider. None of those was a one-electron level, or that of a hydroxyl's own search. At 16 sites in ten oxides with other cations than In, Ga and Zn, about 50% more starts were added to r²SCAN's search for a hydroxyl at −1. Fourteen kept their energy within 0.05 eV. One came out 0.09 eV higher, and one 0.74 lower, which lowers its level by about a third of r²SCAN's gap. The following tests are of the same methods in amorphous In–Ga–Zn oxides. At 34 sites r²SCAN's search was repeated with twice the effort and another seed. Of their 60 forms, 49 kept their energy within 0.05 eV. Seven came out lower, by up to 0.4 eV (about 30% of r²SCAN's gap), and four higher, by up to 0.75. Forms in five compositions were relaxed again in cells eight times as large, in r²SCAN at the lower cutoff and with no new search. Some bare vacancies then gave their electrons to the band, and fell by 0.4 to 1.5 eV (30% of r²SCAN's gap or more), so the small cell can hold forms that a film wouldn't. They were all three neutral ones whose filled level lay within 0.3 eV of the conduction edge, three of 13 from there to 0.7, and seven of nine at +1 within 0.6, but none of 13 deeper forms. With electrons kept at the defect, 39 levels moved by 0.05 eV (root mean square; 4% of that gap), and 81 formation energies by 0.06, but 20 others, in which more than five atoms move over 0.5 Å, by 0.18 (15%). Those tests were made before the hydroxyl was searched at −1. With about twice the starts its energy stayed within 0.05 eV at 17 of 24 sites, fell at six, by up to 0.3 eV (about 25% of r²SCAN's gap), and rose at one, by 0.4. A site then also starts from the whole cell's other minima, which lowered about one in eight, by a median of 0.3 eV and up to 1.2. Others may be missed by as much. In cells eight times as large, 20 forms with two electrons trapped beside one H were relaxed again too. Five of the nine whose filled level lay over r²SCAN's conduction edge or within 0.3 eV of it gave them to the band, but none of 11 deeper ones. With their electrons kept, their levels moved by 0.05 eV (root mean square; 3% of r²SCAN's gap). With the hydroxyl, 13 r²SCAN levels differed in VASP by 0.02 eV (2% of the gap), and 11 lay on average 0.57 eV over the RPA's, HSE06's 0.36 over, DD-PBE0's 0.04 under and HISS's 0.06 over (19, 12, 1 and 2% of G₀W₀'s gap). The correction for images puts its whole charge at the H, which by a model of two point charges lowers its level by about 0.02 eV.", "lab_check": "Nothing that this method gives for defects in this film has been checked against measurements. Against six measured amorphous oxides with Sn or Mg, HSE06's gaps were on average 31% too narrow, and HISS's and DD-PBE0's 12 and 15% off (root mean squares). What follows is of the same method in oxides of In, Ga and Zn alone. We found no measured thermodynamic level or formation energy of this defect in an amorphous film, so those and their trends with composition are unchecked. r²SCAN and HSE06 make H a shallow donor in crystalline ZnO, In₂O₃ and β-Ga₂O₃, as H or muonium is observed to be, while DD-PBE0 and HISS put its (+1/−1) level 0.3 eV under β-Ga₂O₃'s conduction edge. In dense amorphous InGaZnO₄ each method makes the lowest H⁺ stabler than the lowest H⁻ up to the conduction edge, in all eight cells, and in HSE06 no neutral atom was stable at any of 58 sites, as measured carriers and muons imply. A hydroxyl beside two trapped electrons, which was searched after that check, is stabler than the cell's lowest H⁺ at the edge in one of them in DD-PBE0 and HISS, and in none in r²SCAN or HSE06. With no bar set, H⁻'s filled level there (at the 50 or so sites where it stood out from the valence band) was on average 27% shallower in HSE06 than a measured state that grows with H but may be OH's, and 3 to 6% deeper in HISS and DD-PBE0. Five of hydrogen's harmonic wavenumbers in crystalline ZnO and In₂O₃ were 5.3% from measured ones in r²SCAN (root mean square, with the stretches' anharmonicity taken out), which just misses our bar of 5%. HSE06's gap of amorphous InGaZnO₄ is 21% under measured ones, and DD-PBE0's and HISS's are 8 to 9% over.", "cell": {"atoms": "In40 Ga10 Sn10 O95", "side_Å": 12.58, "film's_density_g/cm³": 6.61}, "site": "cell 1, site 62, an O that was chosen at random, apart from its cell's others", "cell's_gap_eV": {"r²SCAN": 1.23, "HSE06": 2.22, "DD-PBE0": 2.95, "HISS": 3.2, "HSE06, relaxed": 2.28}, "calculated_static_permittivity_in_the_correction": 15.8, "charges": [{"charge": "+1", "starting_structures": "57, of which 14 went to another place or bonding", "hydrogen_is": "a hydroxyl", "hydrogen": [{"nearest_O_Å": 1.001, "next_O_Å": 1.63, "between_those_O_Å": 2.62, "nearest_O's_metals": "In at 2.15 Å (6 O), In at 2.21 Å (6 O), In at 2.60 Å (7 O)", "Bader_charge_e": 0.62}], "from_the_chosen_site_Å": 4.09, "film's_change": {"furthest_move": "O by 0.41 Å", "bonds_broken": "1 In–O", "bonds_made": "1 In–O"}, "atoms_within_3.5_Å_xyz": "H 0.00 0.00 0.00; O 0.29 0.23 0.93; O -0.63 -0.49 -1.42; O -0.53 2.39 -0.88; O -0.37 -2.48 0.71; O 1.94 1.05 -1.41; In 1.34 -1.58 1.64; Sn -0.05 1.14 -2.39; In 1.98 1.57 0.95; In -1.74 -1.17 1.74; O -2.95 0.31 -0.05; In -0.12 -2.53 -1.61; In -2.03 2.15 0.55; O 2.98 -0.59 0.61; O -1.97 0.93 2.34; Ga 2.95 -0.55 -1.28; O 2.05 -2.11 -1.67; In -2.82 -0.42 -2.00", "H's_wavenumbers_cm⁻¹": [2985, 1156, 1035], "formation_energy_eV": {"r²SCAN": -1.62, "HSE06": -1.48, "DD-PBE0": -1.17, "HISS": -1.12, "HSE06, relaxed": -1.45}, "of_which_the_images'_correction_in_r²SCAN_eV": 0.09}, {"charge": "0", "searched_without": "any start from the hydroxyl beside trapped electrons, which with one electron may be a form too, and the lowest", "starting_structures": "2, of which 1 trapped their charge elsewhere in the film and 1 gave electrons to the conduction band", "no_form": "r²SCAN found none here, and the hybrids weren't tried."}, {"charge": "−1", "searched_as": "H⁻ on metal", "starting_structures": "45, of which 6 went to another place or bonding and 14 gave electrons to the conduction band", "hydrogen_is": "H on metal", "hydrogen": [{"nearest_O_Å": 2.485, "its_metals": "Sn at 1.72 Å (4 O), In at 2.41 Å (6 O)", "Bader_charge_e": -0.37}], "from_the_chosen_site_Å": 2.47, "film's_change": {"furthest_move": "O by 1.10 Å", "move_over_0.5_Å": "4 O, 1 In and 1 Ga", "bonds_broken": "2 In–O and 2 Sn–O", "bonds_made": "2 In–O and 1 Ga–O"}, "atoms_within_3.5_Å_xyz": "H 0.00 0.00 0.00; Sn -0.76 -1.18 -1.01; In 0.08 0.57 2.34; O 1.84 -0.46 -1.61; O -1.59 1.51 1.39; In 2.25 -1.32 0.20; O -0.70 -1.42 2.10; O -2.54 -0.16 -0.76; O 2.17 0.37 1.55; O 0.54 -2.63 -0.38; O -0.75 1.81 -1.88; O 1.29 2.48 -0.15; Sn -2.34 1.86 -0.40; In 1.70 1.58 -1.95; O -0.52 -1.01 -3.07", "H's_wavenumbers_cm⁻¹": [1788, 858, 696], "highest_filled_Kohn–Sham_level_with_over_8%_on_H,_where_near_or_over_the_valence_edge_eV": {"HSE06": -2.17, "DD-PBE0": -2.89, "HISS": -3.06, "HSE06, relaxed": -2.2}, "formation_energy_eV": {"r²SCAN": 1.2, "HSE06": 1.14, "DD-PBE0": 0.82, "HISS": 0.8, "HSE06, relaxed": 1.11}, "of_which_the_images'_correction_in_r²SCAN_eV": 0.06}, {"charge": "−1", "searched_as": "a hydroxyl beside two trapped electrons", "starting_structures": "116, of which 2 went to another place or bonding, 70 gave electrons to the conduction band and 17 trapped their charge elsewhere in the film", "hydrogen_is": "a hydroxyl", "hydrogen": [{"nearest_O_Å": 1.009, "next_O_Å": 1.54, "between_those_O_Å": 2.5, "nearest_O's_metals": "In at 2.14 Å (5 O), In at 2.15 Å (5 O), In at 2.62 Å (6 O)", "Bader_charge_e": 0.62}], "trapped_electrons": {"of_the_highest_filled_level": "Sn with 4 O has 22% (and gains 0.71 e)"}, "from_the_chosen_site_Å": 1.43, "film's_change": {"furthest_move": "O by 1.08 Å", "move_over_0.5_Å": "5 O, 2 In and 1 Ga", "bonds_broken": "4 In–O and 2 Sn–O", "bonds_made": "3 In–O and 1 Ga–O"}, "atoms_within_3.5_Å_xyz": "H 0.00 0.00 0.00; O 0.88 0.42 0.25; O -1.17 -0.41 -0.91; In 1.86 -0.72 -1.28; In 0.34 2.33 1.08; O -1.76 1.81 0.73; Sn -2.73 -0.34 0.49; In -1.81 1.54 -1.57; O -1.85 -0.69 2.23; O 1.58 -2.67 -0.78; O 1.78 -1.69 2.17; In -1.04 -1.13 -3.01; Sn -1.03 -3.30 -0.07; O 2.08 1.02 -2.57; In 3.03 0.03 1.71", "H's_wavenumbers_cm⁻¹": [2847, 1304, 849], "trapped_electrons'_Kohn–Sham_level_eV": {"r²SCAN": 0.41, "HSE06": 0.16, "DD-PBE0": -0.43, "HISS": -0.02, "HSE06, relaxed": -0.28}, "formation_energy_eV": {"r²SCAN": 0.54, "HSE06": 0.49, "DD-PBE0": 0.23, "HISS": 0.46, "HSE06, relaxed": 0.39}, "of_which_the_images'_correction_in_r²SCAN_eV": 0.03, "relaxed_at_+1,_in_r²SCAN_at_the_lower_cutoff": {"over_the_form_given_at_+1_eV": 0.73, "film's_furthest_atom_from_its_first_place_Å": 1.02}}], "level_(+1/−1)_from_the_conduction_edge_eV": {"r²SCAN": 1.08, "HSE06": 0.98, "DD-PBE0": 0.7, "HISS": 0.79, "HSE06, relaxed": 0.92}, "that_level_with_each_form_at_−1_eV": {"searched as H⁻ on metal": {"r²SCAN": 1.41, "HSE06": 1.31, "DD-PBE0": 0.99, "HISS": 0.96, "HSE06, relaxed": 1.28}, "searched as a hydroxyl beside two trapped electrons": {"r²SCAN": 1.08, "HSE06": 0.98, "DD-PBE0": 0.7, "HISS": 0.79, "HSE06, relaxed": 0.92}}, "stable_charge_at_the_conduction_edge,_before_any_hop": {"r²SCAN": "+1", "HSE06": "+1", "DD-PBE0": "+1", "HISS": "+1", "HSE06, relaxed": "+1"}, "those_methods_agree_on_it": true, "notes": ["At charge +1, it settled outside the places or the bonding that were searched, and the values are for where it went.", "In the first form at −1, the film doesn't go back once the defect is undone, but in r²SCAN stays 0.12 eV over where it began.", "In the second form at −1, in r²SCAN, HSE06, HISS and relaxed HSE06, the highest filled level lies over the conduction edge or within 0.3 eV of it, so in a larger cell the band may take its electrons.", "In the second form at −1, the film doesn't go back once the defect is undone, but in r²SCAN stays 0.12 eV over where it began."], "note_on_the_runs": "A run of rough relaxations has up to four, with the time of all and the steps of the longest.", "run_times": ["rough r²SCAN relaxations of a search, in our DFT code, 64 runs (155 to 156 atoms): 86 to 3,223 s each on 4 vCPUs (AMD EPYC, AMD EPYC 9755, Intel Xeon).", "relaxations with a learned potential, and not DFT, 2 runs (156 atoms): 6 to 8 s each on one shared H100.", "r²SCAN relaxation and single point, in our DFT code, 6 runs (155 to 156 atoms): 154 to 489 s each on 8 vCPUs (AMD EPYC, AMD EPYC 9755).", "single points in HSE06, DD-PBE0, HISS, with the search for lower states, in our DFT code, 4 runs (155 to 156 atoms): 38 to 53 s each on one H100.", "HSE06 relaxation and single point, in our DFT code, 4 runs (155 to 156 atoms): 22 to 44 s each on one H100.", "r²SCAN force constants by finite differences, in our DFT code, 3 runs (156 atoms): 281 to 715 s each on 8 vCPUs (AMD EPYC 9755, Intel Xeon).", "the molecule H₂ in each method, in our DFT code (2 atoms): 42 s on one H200.", "single points in r²SCAN, HSE06, DD-PBE0, HISS, with the search for lower states, in our DFT code (155 atoms): 106 s on one H100.", "single points in HSE06, with the search for lower states, in our DFT code (155 atoms): 34 s on one H100."]}